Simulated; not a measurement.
{"formula": "BaSnS2", "space_group": "P2_1/c", "property": "relaxed structure and ground state", "method": {"name": "LAK", "program": "VASP 6.6.1", "in_general": "The crystal is relaxed with density functional theory in VASP, a plane-wave PAW code, using LAK, a meta-GGA functional, with spin. DFT starts from a learned potential's guess (PET-MAD or PET-OMat) where that lies near the starting structure, and from the starting structure too where the guess goes far. A few collinear magnetic orders are tried wherever a moment survives, and the relaxation keeps the starting symmetry unless such an order lowers it. All this is at 0 K, for perfectly ordered crystals, without zero-point energy, spin–orbit coupling, a Hubbard U or long-range dispersion forces. VASP gives the energies, forces and stresses, and our own optimiser moves the atoms and the cell, with the stress corrected for the finite cutoff."}, "structure": {"cell": {"a": 6.222, "b": 12.563, "c": 6.388, "beta": 94.48}, "sites": [["Ba", "4e", 0.0486, 0.1225, 0.257], ["Sn", "4e", 0.4703, 0.632, 0.7225], ["S", "4e", 0.1143, 0.1229, 0.7611], ["S", "4e", 0.4436, 0.6653, 0.1268]], "relaxed_in": "LAK", "starting_structure": "a measured one from the Crystallography Open Database", "before_relaxation": {"space_group": "P2_1/c", "cell": {"a": 6.085, "b": 12.14, "c": 6.236, "beta": 97.06}, "sites": [["Ba", "4e", 0.0567, 0.1204, 0.2589], ["Sn", "4e", 0.4588, 0.6307, 0.6982], ["S", "4e", 0.1249, 0.1239, 0.7668], ["S", "4e", 0.4301, 0.6619, 0.1084]]}}, "values": {"volume_Å3_per_atom": 31.11, "density_g_per_cm3": 4.27, "formation_energy_eV_per_atom": -1.506, "band_gap_eV": 2.05, "least_direct_gap_eV": 2.08, "magnetic_order": "none"}, "measured": ["Measured at an unlisted temperature: a = 6.085 Å, b = 12.140 Å, c = 6.236 Å and β = 97.06° (Iglesias and Steinfink, Acta Crystallographica B 29, 1480, 1973; COD 2106986). The relaxed volume is 8.9% larger. In the measured cell, the relaxed fractional coordinates put every atom within 0.16 Å of its measured place."], "notes_on_the_results": {"notes": ["Relaxed BaSnS₂: space group P2_1/c, 16 atoms in the primitive cell, 31.11 Å³ per atom, 4.27 g/cm³", "Neighbours: Ba has 6 S at 3.21 to 3.25 Å. Sn has 3 S (1 at 2.58, 1 at 2.62 and 1 at 2.63 Å) [SnS₃ trigonal pyramid]. S1 has 1 Sn at 2.58 Å and 4 Ba at 3.21 to 3.24 Å. S2 has 2 Sn at 2.62 and 2.63 Å (112° apart) and 2 Ba at 3.23 and 3.25 Å.", "Formation energy: −1.506 eV per atom, from bcc Ba (space group Im-3m), grey Sn (space group Fd-3m) and orthorhombic S₈ (space group Fddd).", "Magnetism: no moments survive from a start with parallel spins.", "Band gap (LAK): 2.05 eV, indirect, from a point near k = (0.47, 0, −0.36) to the zone-boundary point k = (0.5, 0, 0). The least direct gap is 2.08 eV, at the zone-boundary point k = (0.5, 0, 0). Here k is in the reciprocal axes of the conventional cell."]}, "run_times": {"this_calculation": ["VASP, LAK single point (16 atoms, 12 k-points, spin-polarised, light settings): 7.1 min on 4 vCPUs (AMD EPYC).", "VASP, LAK single point (16 atoms, 48 k-points): 5.6 min on 16 vCPUs (AMD EPYC).", "The learned potential PET-OMat, finite-difference Hessian to precondition DFT's relaxation (16 atoms): 10 s on 4 vCPUs (AMD EPYC).", "VASP, LAK relaxation (16 atoms, 12 k-points, 10 steps): 16 min on 16 vCPUs (AMD EPYC).", "VASP, LAK single point with band energies (16 atoms, 18 k-points, bands at 102 k-points): 16 min on 16 vCPUs (AMD EPYC).", "Together these used 11 vCPU-hours."]}}